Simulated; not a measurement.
{"formula": "C32H30N6O6V2", "space_group": "P-1", "property": "Bader charges", "method": {"name": "r²SCAN+rVV10, with Bader's analysis of the density", "program": "our DFT code", "known_error": "In our tests on over 100 crystals, our DFT code's and VASP's mean charges of an element differed by 0.01 e in the median, and by about 0.3 e at most, in perchlorates, where our DFT code's match a calculation with all the electrons."}, "notes": ["Sites are numbered by element in the order of the structure's list, and are given only where an element's atoms differ by 0.05 e or more.", "A Bader charge is not an oxidation state: in a salt it's usually smaller, and in an alloy it also counts how the atoms share the space.", "Our own script averages the atoms' charges, and gives any maximum of the density on a bond between two like atoms of a non-metal or metalloid to those atoms.", "The remaining notes are on the crystal's structure and ground state.", "In a crystal of molecules, the gap in r²SCAN+rVV10 was typically 35 to 45% narrower than by G₀W₀ in our tests."], "structure": {"cell": {"a": 6.494, "b": 9.997, "c": 11.687, "alpha": 98.42, "beta": 101.59, "gamma": 101.95}, "sites": [["N", "2i", 0.1273, 0.2505, 0.0686], ["N", "2i", 0.2397, 0.1077, 0.2458], ["N", "2i", 0.2803, 0.3884, 0.2994], ["H", "2i", 0.0411, 0.6106, 0.9898], ["H", "2i", 0.0141, 0.9183, 0.2069], ["H", "2i", 0.1764, 0.8142, 0.4433], ["H", "2i", 0.1432, 0.551, 0.2692], ["H", "2i", 0.1735, 0.344, 0.5654], ["H", "2i", 0.1966, 0.4605, 0.8723], ["H", "2i", 0.1795, 0.9817, 0.0773], ["H", "2i", 0.2003, 0.6001, 0.5818], ["H", "2i", 0.273, 0.9138, 0.2895], ["H", "2i", 0.3992, 0.175, 0.425], ["H", "2i", 0.423, 0.8384, 0.67], ["H", "2i", 0.4594, 0.0517, 0.1439], ["H", "2i", 0.4374, 0.8287, 0.0083], ["H", "2i", 0.5077, 0.3512, 0.8659], ["H", "2i", 0.4931, 0.7341, 0.3564], ["V", "2i", 0.037, 0.7805, 0.7906], ["C", "2i", 0.0248, 0.8995, 0.5727], ["C", "2i", 0.0753, 0.9933, 0.3943], ["C", "2i", 0.0936, 0.3441, 1], ["C", "2i", 0.0986, 0.897, 0.4677], ["C", "2i", 0.1504, 0.9754, 0.2808], ["C", "2i", 0.2242, 0.3813, 0.9241], ["C", "2i", 0.2889, 0.1878, 0.062], ["C", "2i", 0.2941, 0.5247, 0.305], ["C", "2i", 0.2995, 0.0745, 0.1314], ["C", "2i", 0.3269, 0.4193, 0.604], ["C", "2i", 0.3411, 0.5604, 0.611], ["C", "2i", 0.398, 0.3203, 0.9212], ["C", "2i", 0.43, 0.2216, 0.9899], ["C", "2i", 0.4283, 0.1932, 0.3387], ["C", "2i", 0.4582, 0.3463, 0.3406], ["C", "2i", 0.4871, 0.6244, 0.3533], ["O", "2i", 0.0467, 0.7976, 0.6327], ["O", "2i", 0.1561, 0.6549, 0.8126], ["O", "2i", 0.1993, 0.9266, 0.8688]], "relaxed_in": "r²SCAN+rVV10", "starting_structure": "a measured one from the Crystallography Open Database"}, "values": {"mean_charges_e": {"N": -1.26, "H": 0.08, "V": 2.21, "C": 0.22, "O": -1.01}, "charges_of_unlike_sites_e": {"N1": -1.36, "N2": -1.09, "N3": -1.35, "H1": 0.09, "H2": 0.08, "H3": 0.03, "H4": 0.09, "H5": 0.09, "H6": 0.13, "H7": 0.08, "H8": 0.1, "H9": 0.0, "H10": 0.05, "H11": 0.08, "H12": 0.1, "H13": 0.11, "H14": 0.06, "H15": 0.05, "C1": 0.63, "C2": -0.03, "C3": 0.49, "C4": -0.06, "C5": 0.32, "C6": -0.04, "C7": 0.54, "C8": 0.53, "C9": 0.3, "C10": -0.03, "C11": 0.01, "C12": -0.03, "C13": 0.03, "C14": 0.31, "C15": 0.56, "C16": -0.04, "O1": -1.22, "O2": -0.91, "O3": -0.92}, "mean_basin_volumes_Å3": {"N": 11.0, "H": 6.4, "V": 6.9, "C": 9.8, "O": 15.7}}, "ground_state": {"method": "r²SCAN+rVV10", "program": "our DFT code", "energy_above_hull_meV_per_atom": 196, "magnetic_order": "none"}, "notes_on_the_results": {"notes": ["The basins leave out 5% of the cell, where the density is under 0.001 electrons per bohr³."]}, "run_times": {"this_property": ["Our DFT code, r²SCAN+rVV10 single point with Bader charges (76 atoms, 72 k-points): 98 s on 16 vCPUs (Intel Xeon)."]}}